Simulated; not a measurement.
{"formula": "Cu2CdGeSe4", "space_group": "I-42m", "property": "lattice thermal conductivity", "of": {"temperature_K": 300}, "method": {"name": "the phonons' Boltzmann equation with three-phonon, four-phonon and isotope scattering, and wave-like tunnelling between branches, on forces from r²SCAN", "program": "The DFT code, phono3py 4.13 and FourPhonon 1.3, with our own scripts for the force constants", "known_error": "In our test of r²SCAN near 300 K on 44 crystals that are bonded in three dimensions, it lay typically 13% above single crystals' measured values and 50% above polycrystals', and one in ten was off by a factor of 2."}, "notes": ["The crystal is taken as perfectly ordered, and any mixing of its elements on one kind of site, as in a solid solution, would usually lower the conductivity, and greatly if their masses differ widely.", "The conductivity is a mean over directions, for the perfect lattice as it is at 0 K, whether or not that survives to this temperature.", "The force constants were fitted to the forces in 140 randomly displaced supercells, without the long-range forces of Born charges, for which the crystal's gap in r²SCAN is too narrow.", "The strongest bonds set the cubic forces' share, which says little of a loosely held atom.", "The carriers' medians are weighted by the heat that each mode carries, and that of the free path needn't be the product of the other two. These medians follow whichever modes still carry the heat, so more scattering can raise them.", "Branches are counted from the lowest at each wavevector.", "The phonons' mesh has 1,210 wavevectors, and a listed mode's share of the heat is that of all its equivalent wavevectors together. The modes nearest Γ also stand for the longer waves that the mesh misses, so their shares, and those of the lowest frequencies, depend on the mesh. The four-phonon rates are sampled at random, so the lifetime and share of a mode that is scattered mostly that way can be far off.", "Tunnelling between branches is in the conductivity, and is left out of the shares of the heat and of the medians. Tunnelling isn't calculated again for any figure in grains, with one isotope or without four-phonon scattering.", "The grains' walls are taken to scatter every phonon.", "Wavevectors q are in the reciprocal axes of the conventional cell.", "The remaining notes are on the crystal's structure and ground state.", "r²SCAN puts Cu's and Ag's filled d levels too high, so such a compound's gap is typically 0.6 to 1.1 eV too narrow, and can close."], "caution": "The crystal's structure or ground state is in some doubt; see the notes after the results.", "structure": {"cell": {"a": 5.774, "c": 11.083}, "sites": [["Cu", "4d", 0, 0.5, 0.25], ["Cd", "2a", 0, 0, 0], ["Ge", "2b", 0, 0, 0.5], ["Se", "8i", 0.2306, 0.2306, 0.3647]], "relaxed_in": "r²SCAN", "starting_structure": "a calculated one from the Materials Project"}, "values": {"conductivity_W_per_m_K": 4.0, "conductivity_by_axis_W_per_m_K": {"a": 4.2, "b": 4.2, "c": 3.6}, "isotopically_pure_conductivity_W_per_m_K": 4.0, "conductivity_in_100_nm_grains_W_per_m_K": 1.9, "lattice_thermal_diffusivity_mm2_per_s": 2.3, "isochoric_heat_capacity_MJ_per_m3_K": 1.71, "heat_carriers": {"median_free_path_nm": 130, "median_speed_km_per_s": 2.1, "median_lifetime_ps": 57, "percent_of_heat_capacity_that_carries_half_the_heat": 0.32}, "frequency_below_which_heat_is_carried_cm-1": {"50%": 26, "90%": 68}, "percent_of_heat_by_frequency_cm-1": {"0 to 20": 26, "20 to 30": 29, "30 to 40": 21, "40 to 50": 9, "50 to 60": 3, "60 to 70": 3, "70 to 80": 3, "80 to 90": 1, "90 to 100": 2, "over 100": 4}, "percent_of_heat_by_branch": {"1": 35, "2": 27, "3": 23, "4": 1, "5": 2, "6": 3, "7 to 24": 8}, "modes_that_carry_the_most_heat": [{"branch": 3, "at": "q = (1/11, 0, 0)", "equivalent_wavevectors": 4, "frequency_cm-1": 21, "speed_km_per_s": 3.9, "lifetime_ps": 150, "percent_of_heat": 7.7}, {"branch": 3, "at": "q = (0, 0, 1/5)", "equivalent_wavevectors": 2, "frequency_cm-1": 22, "speed_km_per_s": 3.7, "lifetime_ps": 170, "percent_of_heat": 4.5}, {"branch": 1, "at": "q = (1/11, 0, 0)", "equivalent_wavevectors": 4, "frequency_cm-1": 13, "speed_km_per_s": 2.4, "lifetime_ps": 250, "percent_of_heat": 4.5}, {"branch": 3, "at": "q = (1/11, 0, 1/5)", "equivalent_wavevectors": 8, "frequency_cm-1": 33, "speed_km_per_s": 3.9, "lifetime_ps": 40, "percent_of_heat": 3.8}, {"branch": 1, "at": "q = (1/11, 0, 1/5)", "equivalent_wavevectors": 8, "frequency_cm-1": 13, "speed_km_per_s": 1.6, "lifetime_ps": 240, "percent_of_heat": 3.6}, {"branch": 2, "at": "q = (1/11, 0, 0)", "equivalent_wavevectors": 4, "frequency_cm-1": 13, "speed_km_per_s": 2.4, "lifetime_ps": 180, "percent_of_heat": 3.5}, {"branch": 3, "at": "q = (1/11, 1/11, 0)", "equivalent_wavevectors": 4, "frequency_cm-1": 32, "speed_km_per_s": 4.2, "lifetime_ps": 65, "percent_of_heat": 3.3}, {"branch": 2, "at": "q = (1/11, 0, 1/5)", "equivalent_wavevectors": 8, "frequency_cm-1": 19, "speed_km_per_s": 2.3, "lifetime_ps": 96, "percent_of_heat": 3.2}], "heat_capacity_weighted_anharmonic_linewidth_percent_of_frequency": 4.0, "cubic_forces_at_classical_thermal_displacements_percent_of_harmonic": 22, "four_phonon_percent_of_heat_carrying_phonons_scattering": 19, "tunnelling_percent_of_conductivity": 3}, "ground_state": {"method": "r²SCAN", "program": "dft", "energy_above_hull_meV_per_atom": 3, "magnetic_order": "none"}, "notes_on_the_results": {"notes": ["The conductivity would be 25% higher without four-phonon scattering, and 1% lower in the relaxation-time approximation.", "Our own correction for the longest sound waves, which phono3py's mesh samples poorly, gives 17% of the conductivity.", "A separate calculation of its harmonic spectrum, by frozen waves, found no imaginary mode at its own wavevectors.", "The remaining notes are on the crystal's structure and ground state.", "Learned potentials relaxed some other structures of this formula and put them higher, and DFT didn't calculate them, so one may still be lower."]}, "run_times": {"this_property": ["Drawing of randomly displaced supercells: 1 s on 4 vCPUs (AMD EPYC).", "r²SCAN single point, 80 runs: from 14 s (32 atoms, 12 k-points) to 54 s (40 atoms, 12 k-points) on 16 vCPUs, summing to 37 min.", "r²SCAN single point, 64 runs: from 18 s (24 atoms, 9 k-points) to 2.2 min (40 atoms, 6 k-points) on 4 vCPUs, summing to 52 min.", "phono3py and FourPhonon, phonon Boltzmann transport with three-phonon scattering and randomly sampled four-phonon processes, after a fit of force constants to given forces (8 atoms, 1,210 three-phonon q-points): 88 s on 16 vCPUs (AMD EPYC).", "Together these used 14 vCPU-hours."]}}